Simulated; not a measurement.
{"formula": "Na2HgCdF8", "space_group": "P-1", "property": "Bader charges", "method": {"name": "r²SCAN, with Bader's analysis of the density", "program": "our DFT code", "known_error": "In our tests on over 100 crystals, our DFT code's and VASP's mean charges of an element differed by 0.01 e in the median, and by about 0.3 e at most, in perchlorates, where our DFT code's match a calculation with all the electrons."}, "notes": ["Sites are numbered by element in the order of the structure's list, and are given only where an element's atoms differ by 0.05 e or more.", "A Bader charge is not an oxidation state: in a salt it's usually smaller, and in an alloy it also counts how the atoms share the space.", "Our own script averages the atoms' charges, and gives any maximum of the density on a bond between two like atoms of a non-metal or metalloid to those atoms.", "Electrons between the atoms, as in an electride, count as an atom's unless the density has a maximum there.", "The values leave out spin–orbit coupling.", "The remaining notes are on the crystal's structure and ground state.", "Without a U, r²SCAN can turn an insulating oxide or halide with moments into a metal.", "r²SCAN can give a metal moments that are too large, or that the real one lacks, and can choose the wrong order."], "structure": {"cell": {"a": 3.86, "b": 5.425, "c": 7.762, "alpha": 83.59, "beta": 88.55, "gamma": 83.7}, "sites": [["Na", "2i", 0.4986, 0.4929, 0.2597], ["Hg", "1a", 0, 0, 0], ["Cd", "1b", 0, 0, 0.5], ["F", "2i", 0.0437, 0.2469, 0.2745], ["F", "2i", 0.0586, 0.2268, 0.7756], ["F", "2i", 0.4399, 0.7596, 0.9774], ["F", "2i", 0.4635, 0.766, 0.4705]], "relaxed_in": "r²SCAN", "starting_structure": "a calculated one from the Alexandria database"}, "values": {"mean_charges_e": {"Na": 0.91, "Hg": 1.68, "Cd": 1.63, "F": -0.64}, "charges_of_unlike_sites_e": {"F1": -0.68, "F2": -0.61, "F3": -0.61, "F4": -0.68}, "mean_basin_volumes_Å3": {"Na": 8.0, "Hg": 15.4, "Cd": 13.4, "F": 14.3}}, "ground_state": {"method": "r²SCAN", "program": "our DFT code", "energy_above_hull_meV_per_atom": 34, "magnetic_order": "ferrimagnetic", "kind_of_order_is_decided_in_this_method": false}, "notes_on_the_results": {"notes": ["The remaining notes are on the crystal's structure and ground state.", "The ground state's Fermi level lies about 0.2 eV above a gap of about 0.3 eV, with 1 electron between them for every 12 atoms, and about 0.3 eV below a gap of about 0.4 eV, with 1 hole between them for every 12 atoms."]}, "run_times": {"this_property": ["Our DFT code, r²SCAN single point with Bader charges (12 atoms, 640 k-points, spin-polarised): 36 s on 16 vCPUs (AMD EPYC)."]}}